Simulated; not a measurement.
{"formula": "CuSeO4", "space_group": "P2_1/m", "property": "effective masses", "method": {"name": "r²SCAN without spin–orbit coupling or phonons, as the bare bands' conductivity masses, averaged over each edge's carriers at 300 K", "program": "The DFT code and BoltzTraP2 26.3.1", "known_error": "We have no test on magnets or on bands as narrow as its electrons' and holes', whose masses depend strongly on the functional, and whose real carriers often hop as small polarons."}, "notes": ["A carrier's mass is the harmonic mean over directions.", "The distance to the next band is the least at one k-point, among the states within 0.1 eV of the edge.", "The moments are held in their order, which a real crystal may have lost at 300 K. Another order, even of nearly the same energy, can halve or double a heavy mass.", "The remaining notes are on the crystal's structure and ground state.", "r²SCAN binds monovalent Cu in oxides too weakly against divalent Cu and the metal, by about 0.1 eV for each Cu atom in our test against measurement. So it makes Cu₂O unstable against CuO and Cu, though the real one is stable.", "r²SCAN can choose the wrong magnetic order, or give one to a crystal that really has none."], "caution": "Some of these results are doubtful; see the notes after them.", "structure": {"cell": {"a": 4.706, "b": 6.535, "c": 5.088, "beta": 110.8}, "sites": [["Cu", "2a", 0, 0, 0], ["Se", "2e", 0.3611, 0.25, 0.6696], ["O", "2e", 0.2841, 0.25, 0.331], ["O", "2e", 0.7467, 0.25, 0.8303], ["O", "4f", 0.2374, 0.0383, 0.7662]], "relaxed_in": "r²SCAN", "starting_structure": "a calculated one from the Materials Project"}, "values": {"electron_mass_mₑ": 8.8, "electron_masses_by_direction_mₑ": {"along a": 5.5, "along b": 12, "normal to the ab plane": 13}, "electron_density_of_states_mass_mₑ": 16, "effective_density_of_conduction_states_at_300_K_per_cm3": 1.5e+21, "distance_to_the_next_conduction_band_of_its_spin_eV": 0.0, "hole_mass_mₑ": 3.4, "hole_masses_by_direction_mₑ": {"at 12° from the normal to the ab plane": 2.4, "along b": 3.3, "at 12° from a": 6.5}, "hole_density_of_states_mass_mₑ": 3.3, "effective_density_of_valence_states_at_300_K_per_cm3": 1.5e+20, "distance_to_the_next_valence_band_of_its_spin_eV": 0.04}, "ground_state": {"method": "r²SCAN", "program": "dft", "energy_above_hull_meV_per_atom": 13, "magnetic_order": "antiferromagnetic"}, "notes_on_the_results": {"notes": ["The gap of these bands, 1.18 eV, is well under HSE06's, 3.81, but HSE06 can overstate the gaps of such compounds, so either may be the nearer.", "The magnetic cell is twice as large as the crystal's primitive cell. That folds the bands, so the next band can be the same one, brought from another wavevector.", "The remaining notes are on the crystal's structure and ground state.", "The crystal's relaxation began in space group Cmcm with 12 atoms in the primitive cell, and didn't keep that symmetry.", "The crystal lies 13 meV per atom above another structure of this formula, one from the Materials Project in space group Pnma.", "Without a U, the gap in r²SCAN of a compound with moments on an open d shell can be several times too narrow."]}, "run_times": {"this_property": ["r²SCAN single point with band energies, 7 runs (24 atoms, 400 k-points, spin-polarised): from 35 s (bands at 19 k-points) to 69 s (bands at 320 k-points) on 16 vCPUs (AMD EPYC), summing to 5.9 min.", "BoltzTraP2, band interpolation and Boltzmann transport (24 atoms, 10 bands, 530 irreducible k-points): 32 s on 4 vCPUs (AMD EPYC).", "Together these used 96 vCPU-minutes."]}}